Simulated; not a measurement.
{"formula": "Gd2Fe3Si5", "space_group": "P4/mnc", "property": "relaxed structure and formation energy", "method": {"name": "r²SCAN", "program": "dft", "known_error": "On magnetic metals in our tests, it missed measured formation enthalpies by 0.08 eV per atom and volumes by 2% on average. Its competing phases and elements may have used any of our builds. Put on one zero, their energies agreed within 0.13 meV per atom in nine of ten, but about one magnetic run in fifty ended in another state."}, "notes": ["A learned potential took the relaxation's first steps, and DFT finished it. No distortion of lower symmetry was looked for, except any that an order of spins or orbitals brings, so the crystal may be unstable against one.", "The hull is built from a list of measured and predicted phases of these elements, in the same method. Most of those were relaxed by a learned potential and then loosely by DFT, which in a few left the potential's cell as it was.", "In our tests the cohesive energies of 22 transition metals missed by 0.4 eV per atom on average, and a compound carries its elements' errors in proportion.", "The states at the Fermi level are averaged over about 0.1 eV.", "A label such as Fe1 counts that element's sites, in the structure's order.", "Our list of phases has no other structure of this formula, so none was compared.", "r²SCAN puts the magnetic metals Cr, Fe and Co too low in energy beside many of their compounds, so one that has been made can seem unstable, most of all where that element is among its competing phases. In our tests, the formation energies of CoSb, Co₂P, Zr₂Co, HfCo₂, FeGe, FeSi and Cr₃Si lay about 0.1 to 0.2 eV per atom above measured ones, but those of Pt's alloys with Cr or Fe (CrPt₃, FePt, FePt₃ and Fe₃Pt) lay about as far below.", "r²SCAN can give a metal moments that are too large, or that the real one lacks, and can choose the wrong order."], "caution": "Some of these results are doubtful; see the notes after them.", "structure": {"cell": {"a": 10.352, "c": 5.547}, "sites": [["Gd", "8h", 0.068, 0.2366, 0], ["Fe", "4d", 0, 0.5, 0.25], ["Fe", "8h", 0.3534, 0.6241, 0], ["Si", "4e", 0, 0, 0.2794], ["Si", "8g", 0.1777, 0.6777, 0.25], ["Si", "8h", 0.1785, 0.4809, 0]], "relaxed_in": "r²SCAN", "before_relaxation": {"source": "a calculated one from the Open Quantum Materials Database", "space_group": "P4/mnc", "cell": {"a": 10.359, "c": 5.513}, "sites": [["Gd", "8h", 0.0695, 0.2357, 0], ["Fe", "4d", 0, 0.5, 0.25], ["Fe", "8h", 0.3545, 0.6229, 0], ["Si", "4e", 0, 0, 0.2732], ["Si", "8g", 0.1771, 0.6771, 0.25], ["Si", "8h", 0.1796, 0.4788, 0]]}}, "values": {"formation_energy_eV_per_atom": -0.529, "energy_above_hull_meV_per_atom": 9, "cohesive_energy_eV_per_atom": 5.07, "band_gap_eV": 0.0, "states_at_fermi_level_per_eV_per_atom": 0.24, "unenhanced_sommerfeld_coefficient_mJ_per_K2_per_mol_of_atoms": 0.56, "density_g_per_cm3": 6.95, "volume_Å3_per_atom": 14.86, "magnetic_order": "antiferromagnetic", "kind_of_order_is_decided_in_this_method": false, "net_moment_μB_per_formula_unit": 0.0, "dimensions_of_bonding": 3, "is_polar": false, "nearest_neighbours_Å": {"Fe–Si": 2.32, "Gd–Si": 2.78}, "neighbours": {"Gd": "9 Si at 2.78 to 3.04 Å, 5 Fe (2 at 3.12, 2 at 3.14 and 1 at 3.41 Å) and 2 Gd at 3.60 Å [2 more Fe at 3.54 Å]", "Fe1": "6 Si (4 at 2.32 and 2 at 2.60 Å), 2 Fe at 2.77 Å and 4 Gd at 3.14 Å", "Fe2": "6 Si at 2.33 to 2.43 Å, 2 Fe at 2.81 Å and 2 Gd at 3.12 Å", "Si1": "4 Fe at 2.33 Å, 1 Si at 2.45 Å and 4 Gd at 2.98 Å", "Si2": "3 Fe (2 at 2.35 and 1 at 2.60 Å), 4 Si (2 at 2.46 and 2 at 2.77 Å) and 4 Gd (2 at 3.03 and 2 at 3.04 Å)", "Si3": "4 Fe (2 at 2.32, 1 at 2.34 and 1 at 2.43 Å), 2 Si at 2.46 Å and 3 Gd (1 at 2.78 and 2 at 2.95 Å)"}, "lowest_mixture_of_other_formulas": [{"formula": "GdFeSi2", "space_group": "P2_1/m", "share_of_atoms": 0.6, "formation_energy_eV_per_atom": -0.599, "structure_is_by_analogy": true}, {"formula": "GdFe2Si2", "space_group": "I4/mmm", "share_of_atoms": 0.25, "formation_energy_eV_per_atom": -0.546, "structure_is_from": "the Materials Project"}, {"formula": "FeSi2", "space_group": "Cmce", "share_of_atoms": 0.15, "formation_energy_eV_per_atom": -0.284, "structure_is_from": "the Materials Project"}], "energy_above_that_mixture_meV_per_atom": 9}, "notes_on_the_results": {"notes": ["The formation energy is relative to ferromagnetic hcp Gd, ferromagnetic bcc Fe and diamond Si.", "The relaxed crystal is itself among the listed phases, one built by analogy with a form of Tb₂Fe₃Si₅.", "The magnetic order is undecided, since the lowest states are too close to rank with confidence."]}, "run_times": {"relaxation_and_ground_state": ["The learned potential PET-OMat, first guess at the structure, which DFT may not use (40 atoms): 10 s on 4 vCPUs (Intel Xeon).", "r²SCAN single point (40 atoms, 16 k-points, spin-polarised): 60 s on 4 vCPUs (AMD EPYC).", "r²SCAN single point, 95 runs (spin-polarised): from 24 s to 5.9 min (both of those: 40 atoms, 72 k-points, light settings) on 16 vCPUs, summing to 2.0 h.", "r²SCAN relaxation, 6 runs (40 atoms, 72 k-points, spin-polarised): from 46 s to 3.6 min (both of those: 5 steps) on 16 vCPUs (AMD EPYC), summing to 9.7 min.", "r²SCAN single point (40 atoms, 72 k-points, spin-polarised, light settings): 7.8 min on 32 vCPUs (Intel Xeon).", "r²SCAN single point (40 atoms, 16 k-points, spin-polarised): 1.8 min on 16 vCPUs (AMD EPYC).", "r²SCAN relaxation (40 atoms, 72 k-points, spin-polarised, 10 steps): 16 min on 16 vCPUs (Intel Xeon).", "r²SCAN single point with band energies (40 atoms, 160 k-points, bands at 144 k-points, spin-polarised): 7.4 min on 16 vCPUs (AMD EPYC).", "Together these used 46 vCPU-hours."]}}